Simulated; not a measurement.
{"formula": "NaAuBr4", "space_group": "P2_1/c", "property": "refractive index and optical absorption", "method": {"name": "r²SCAN+rVV10 by independent particles, moved to HSE06's gap, without excitons, local fields, phonons or spin–orbit coupling", "program": "dft", "known_error": "In our tests on 54 crystals with direct gaps over 1.2 eV, it missed the refractive index measured below the gap by 3% on average, while Abbe numbers were about a quarter too high, and absorption near the edge was often only half the measured."}, "notes": ["Local fields would lower the index and the absorption most for light polarised perpendicular to its layers. In our tests on four layered semiconductors, that index less the one within the layers was 0.2 to 0.6 too high, so a large birefringence may be half the real one, and a small one many times too small or of the wrong sign. If p, d or f levels of Au form a band edge, spin–orbit coupling mixes them, which can brighten a weak or forbidden transition, though not one that parity forbids, and can shrink the spread between polarisations.", "The onsets share the error of HSE06's gap. In our one test on a compound with trivalent Cu, Ag or Au, the mixed-valent AgO, HSE06's gap was a few tenths of an eV narrower than the measured one, though it often overstates other metals' gaps between d levels.", "Coordinates of k are in the reciprocal axes of the conventional cell.", "The remaining notes are on the crystal's structure and ground state.", "In our tests on compounds of Rh, Ir, Pd, Pt or Au with oxygen or a halogen, the gap in r²SCAN+rVV10 was typically 30 to 50% narrower than HSE06's, which may itself be too wide."], "caution": "Some of these results are doubtful; see the notes after them.", "structure": {"cell": {"a": 6.91, "b": 4.222, "c": 13.352, "beta": 117.81}, "sites": [["Na", "2a", 0, 0, 0], ["Au", "2d", 0.5, 0, 0.5], ["Br", "4e", 0.2001, 0.1846, 0.8552], ["Br", "4e", 0.3201, 0.4967, 0.1209]], "relaxed_in": "r²SCAN+rVV10", "starting_structure": "a calculated one from the Open Quantum Materials Database"}, "values": {"refractive_index_at_long_wavelengths": 2.26, "electronic_permittivity": 5.11, "refractive_index_at_589_nm": 2.67, "refractive_index_at_589_nm_by_polarisation": {"along b": 2.34, "at 25° from a": 2.75, "at 53° from c": 2.9}, "birefringence_at_long_wavelengths": 0.372, "birefringence_at_589_nm": 0.559, "abbe_number": null, "onset_of_direct_absorption_at_1_per_μm_eV": 2.24, "onset_above_band_gap_eV": 0.22, "onset_of_direct_absorption_at_10_per_μm_eV": 2.59, "direct_absorption_at_589_nm_per_μm": 0.16, "efficiency_of_an_ideal_solar_cell_0.5_μm_thick_by_direct_absorption_percent": 16.9}, "ground_state": {"method": "r²SCAN+rVV10", "program": "dft", "energy_above_hull_meV_per_atom": 0, "magnetic_order": "none"}, "notes_on_the_results": {"notes": ["Every transition is moved up by 0.77 eV, which makes the least direct gap 2.08 eV, as in HSE06. The band gap in HSE06 is 2.02 eV, and without phonons nothing is absorbed between the two.", "The transition across r²SCAN+rVV10's least direct gap, at the zone-boundary point k = (0.5, 0, 0), is forbidden or nearly so: its Kane energy 2|p|²/m is under 0.01 eV. The first transition at that point whose mean Kane energy is 1 eV or more lies 1.43 eV higher.", "Some polarisation reaches 1 per μm at 2.18 eV, and at 2.50 eV all of them do, a spread of 0.33 eV. The first polarisation lies at 51° from c and the last at 20° from c, 71° apart.", "Up to 9 eV, the mean ε₂, smoothed by 0.1 eV, has peaks of 7.6 at 3.0 eV, 5.4 at 5.0 eV, 2.8 at 6.5 eV and 6.4 at 8.6 eV.", "Light of 589 nm lies above the direct gap, so the index there is the real part of a complex one, which we haven't tested and which can change fast with the wavelength. The mean index rises by 0.6811 from 656 to 486 nm, for an Abbe number of 2.5, which doesn't count, since the crystal absorbs at or near those wavelengths.", "Sunlight (AM1.5G) offers 14.1 mA/cm² above the band gap of 2.02 eV, of which a film 500 nm thick on a mirror, with no reflection at its front, absorbs 10.7 by direct transitions. With only the radiative loss of a perfect absorber with that gap, a film's efficiency would be 16.9%.", "Spin–orbit coupling, which is left out, narrows the least direct gap by 0.07 eV, and may move the onsets by as much.", "In hindsight, the test on AgO probably shows no error of HSE06's.", "The remaining notes are on the crystal's structure and ground state.", "Learned potentials relaxed some other structures of this formula and put them higher, and DFT didn't calculate them, so one may still be lower."]}, "run_times": {"this_property": ["HSE06 single point with band energies (12 atoms, 48 k-points, bands at 2 k-points): 23 s on 32 vCPUs (Intel Xeon).", "r²SCAN+rVV10 single point with independent-particle optics (12 atoms, 60 k-points, 30-point k-mesh for the optics, 118 bands, k·p interpolation between the k-points): 85 s on 4 vCPUs (Intel Xeon).", "r²SCAN+rVV10 single point with independent-particle optics (12 atoms, 60 k-points, 1 k-point for the optics, 20 empty bands): 50 s on 4 vCPUs (Intel Xeon).", "Together these used 21 vCPU-minutes."]}}